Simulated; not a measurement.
{"fragment": "Ta(CH3)3Cl2", "formula": "TaC3H9Cl2", "covered_by": "N(CH3)2*, 6 in the cell, or 3.9 a nm²", "face": "TaSi₂(10-12)", "about": "Part of a network of reactions for the thermal atomic layer deposition of TaSi2 on itself. The slab was cut from the crystal at rev-vdW-DF2's lattice (a = 4.800, c = 6.586 Å), and is 7.6 Å thick, with its lowest 52% of atoms held and Si outermost. In rev-vdW-DF2 it had the lowest surface energy of 24 endings of 6 low-index faces that aren't polar, each in its smallest cell, at chemical potentials midway between those of the film's equilibria with its two neighbouring solids. In rev-vdW-DF2's tests of this slab with Cl, CO and an adatom, a finer k-mesh than the energies' moved an energy of adsorption by up to 0.009 eV (0.6%), a wider cell (where the site was the same) by 0.01 eV (0.7%), and more held layers by 0.06 eV (3.8%), where the percentages are of those energies' mean size.", "method": "Plane-wave PAW DFT in our DFT code. rev-vdW-DF2 made the structures and vibrations, from starts that learned potentials proposed, and r²SCAN+rVV10, optB88-vdW and RPBE are single points on those structures. optB88-vdW is close kin to rev-vdW-DF2, so their agreement shows little. RPBE has no dispersion, so it binds large fragments too weakly, to the slab and to each other. A star marks what is adsorbed. Energies are electronic, with no zero-point energy unless they say so. PET-MAD ran with D3 dispersion. The slab is Ta27Si60, with its lowest 45 atoms held, in a cell of 1.53 nm² by 30 Å, with a dipole correction. Its k-mesh is 2×2 shifted for structures and 3×3 shifted for energies, which are extrapolated from a Gaussian smearing of 0.2 eV. Each energy had a search for lower electronic states. rev-vdW-DF2's also tested for a magnet, and the other methods have spin only where it found one. In a bond or a structure the slab's atoms are marked (s) and the layer's (l), and z is from the slab's highest atom under the layer alone. Atoms count as bonded within 1.22 times the sum of their covalent radii plus 0.1 Å, and hollows of different stacking aren't told apart. Wavenumbers are with the slab held still, so by the reduced mass the stretch of a bond to one of its atoms is too low, by up to about half where that atom is much the lighter. The layer is held still too, so the stretch of a heavy atom's bond to one of its light atoms can be several times too low. The layer's copies are spectators, and whatever the equation names is added to them. Every structure has that same count, which stay whole on the slab but are arranged anew, and its energy is taken against the layer alone, as its own search arranged it, which needn't be the lowest way. What is added can squeeze the spectators into the rest of a small cell, which can cost more than on a wide face at this coverage. Only a metal atom that is added, bare or in a complex, may bond to spectators, and not if one of its ligands is their like. Any other bond to one counts as another species, and so as another step. Whether such a layer would form, or last at a process's temperature, isn't tested here.", "the_layer_alone_in_rev-vdW-DF2": {"copies_by_their_bonds": {"N to 1 Si and 1 Ta": 3, "N to 1 Si": 3}}, "known_errors": ["Against 9 binding energies of H, O and small molecules on Ru, Rh and Ir, derived from measurements, the mean absolute error was 0.33 eV (29% of the mean size) in rev-vdW-DF2, 0.49 (43%) in r²SCAN+rVV10, 0.33 (29%) in optB88-vdW and 0.29 (25%) in RPBE. In rev-vdW-DF2, all of them were too strong. RPBE's error is mostly that of NH₃ and two alkanes, which it binds too weakly or not at all. In rev-vdW-DF2, 7 differences between them of over 0.2 eV (0.61 on average) were 25% off, and 100% had the right sign. So rev-vdW-DF2 missed our pass mark (0.2 eV and 25%, with differences under 50% off and 85% right in sign). Trends between faces are barely tested. No measured case had a halogen, a precursor or a large ligand, or was on Mo or a compound.", "In all 26 whole reactions that were checked against tabulated enthalpies (of metal halides, carbonyls and RuO₄), all four methods put the way from the gaseous precursor to the film too far uphill, by a mean 1.6 to 1.9 eV a molecule (47% to 57% of the mean size). Their spread doesn't show this error, and how it's shared among the steps is unknown.", "That check is of clean faces. Among spectators only two values were checked, water's binding among O on Ru and CO's barrier to burning among O on Rh (with 0.44 of a layer, against the measured 0.5), and the mean absolute error was 0.18 eV (20% of the mean size) in rev-vdW-DF2, 0.33 (37%) in r²SCAN+rVV10, 0.18 (21%) in optB88-vdW and 0.27 (30%) in RPBE. These are too few for a pass.", "A lower arrangement may exist. A fragment that is no step's reactant has seldom had such a start.", "Of 161 random states and tops on covered faces, a search twice as long from another seed found one lower by over 0.1 eV for 29 (18%), by 1.12 eV at most, and only a higher one for 25. It found one for 1 of the 2 that had none.", "In 14 random cases with no spin in the narrower cells, VASP's r²SCAN+rVV10 gave the saddles' heights over their two ends within 0.008 eV of this program's on average (1.0% of their mean size), and 0.04 eV at worst."], "search": "The learned potential PET-MAD relaxed 56 starts, and then 32 changes to the lowest. The starts brought the free molecule down onto the layer or into a hole in it, or took its poses from the clean face, so a lower form may lie behind a barrier. Some were set aside, as one of the slab's atoms left its site (1 start). Another learned potential relaxed the lowest again. DFT relaxed 5 of the proposed structures.", "reaction": "Ta(CH3)3Cl2(g) → Ta(CH3)3Cl2*", "its_energy_eV": {"covered": {"rev-vdW-DF2": -0.48, "r²SCAN+rVV10": -0.56, "optB88-vdW": -0.68, "RPBE": 0.42, "range": "1.10 eV, 206% of their mean size (0.20 eV without RPBE)", "signs": "differ, but only by RPBE's"}, "clean": {"rev-vdW-DF2": -1.25, "r²SCAN+rVV10": -1.26, "optB88-vdW": -1.09, "RPBE": 0.88}}, "rise_from_the_clean_face_eV": {"rev-vdW-DF2": 0.77, "r²SCAN+rVV10": 0.7, "optB88-vdW": 0.41, "RPBE": -0.45, "range": "1.22 eV, 209% of their mean size (0.36 eV without RPBE)", "signs": "differ, but only by RPBE's"}, "entrance": {"about": "A rough estimate of what it costs to get through the layer. PET-MAD pressed the molecule through the layer onto the slab and lifted it off in several ways, and DFT relaxed only the highest point of the lowest one or two, with the height of its centre held and springs that keep its bonds from stretching far, which can raise it. A point whose layer then moved by over 0.8 Å is passed over, so the easiest way in may be lower. It lay 2.6 Å from the slab. That is no saddle, it includes any rearranging of the layer, and the factor has no entropy. In rev-vdW-DF2 it takes 1.2 eV/Å to hold it there, so it's on a steep slope, and the top lies elsewhere. The layer moved by up to 0.8 Å in that relaxation, so a point further in may lie higher.", "above_the_free_molecule_eV": {"rev-vdW-DF2": 2.21, "r²SCAN+rVV10": 1.91, "optB88-vdW": 2.19, "RPBE": 4.99, "range": "3.08 eV, 109% of their mean size (0.30 eV without RPBE)", "signs": "agree"}, "°C": [200, 300, 400], "log10_Boltzmann_factor": {"rev-vdW-DF2": [-23.6, -19.4, -16.6], "r²SCAN+rVV10": [-20.3, -16.8, -14.3], "optB88-vdW": [-23.4, -19.3, -16.4], "RPBE": [-53.2, -43.9, -37.4], "range": [32.9, 27.1, 23.1], "range_without_RPBE": [3.3, 2.6, 2.3]}}, "in_rev-vdW-DF2": {"bonded": "it lies clear of the slab", "bonded_on_the_clean_face": "Ta to 3 Si and 3 Ta; C to 1 Si; C to 1 Ta; H to 1 Ta; Cl to 1 Ta (×2)", "bonds_to_the_slab_Å": "none, and the nearest contact is 3.22 Å", "own_bonds_Å": {"Ta1–C2": 2.15, "Ta1–C6": 2.15, "Ta1–C10": 2.14, "Ta1–Cl14": 2.33, "Ta1–Cl15": 2.33}, "bader_charge_e": -0.08, "bader_charges_e": {"Ta1": 2.25, "C2": -0.44, "C6": -0.44, "C10": -0.46, "Cl14": -0.57, "Cl15": -0.57}, "work_function_eV": {"the_layer_alone": 3.4, "with_it": 3.64}, "wavenumbers_cm-1": "10 22 25 30 51 57 70 85 103 106 166 169 199 206 226 241 324 336 469 497 510 521 606 632 639 641 648 1158 1160 1170 1362 1370 1373 1375 1380 1382 2899 2911 2924 2963 2985 2992 3029 3033 3035", "to_the_nearest_spectators_Å": ["H12–H(l) 2.33", "H11–H(l) 2.36", "Cl14–H(l) 3.00"], "structure_Å": "Ta1 0.00 0.00 5.37; C2 -1.94 0.94 5.31; H3 -2.20 1.21 6.35; H4 -2.73 0.29 4.91; H5 -1.91 1.87 4.72; C6 0.75 -0.76 7.24; H7 1.38 -1.64 7.04; H8 -0.10 -1.09 7.86; H9 1.33 -0.02 7.80; C10 1.18 -0.27 3.61; H11 0.55 -0.57 2.75; H12 1.76 0.61 3.32; H13 1.88 -1.11 3.80; Cl14 0.94 2.09 5.78; Cl15 -0.97 -2.09 5.00; H(l) 0.98 2.67 2.57; H(l) 0.72 -2.83 2.11; H(l) 2.98 2.64 3.66"}, "notes": ["Ta(CH3)3Cl2* is bound differently on the clean face (Ta to 3 Si and 3 Ta; C to 1 Si; C to 1 Ta; H to 1 Ta; Cl to 1 Ta (×2)), so the two faces' values are of unlike states."], "run_times": ["a search for a fragment's layers with the learned potential PET-MAD (195 atoms): 5,855 s on 16 vCPUs (Intel Xeon).", "anneals by molecular dynamics, and relaxations with a learned potential, and not DFT (141 atoms): 106 s on one shared H100.", "relaxations with a learned potential, and not DFT, 2 runs (141 to 156 atoms): 1 to 2 s each on one shared H100.", "rev-vdW-DF2 relaxation of a slab in our DFT code, 9 runs (141 to 156 atoms): 194 to 1,613 s each on 16 vCPUs (AMD EPYC, Intel Xeon).", "rev-vdW-DF2 single point on a slab in our DFT code, with a search for lower electronic states, 6 runs (141 to 156 atoms): 39 to 1,175 s each on 16 vCPUs (AMD EPYC, Intel Xeon).", "a search for a fragment's poses with the learned potential PET-MAD (102 atoms): 1,146 s on 16 vCPUs (AMD EPYC).", "a search for a fragment's poses among spectators with the learned potential PET-MAD (156 atoms): 1,478 s on 16 vCPUs (AMD EPYC).", "r²SCAN+rVV10 single point on a slab in our DFT code, with a search for lower electronic states, 4 runs (141 to 156 atoms): 286 to 766 s each on 16 vCPUs (AMD EPYC, Intel Xeon).", "optB88-vdW single point on a slab in our DFT code, with a search for lower electronic states, 4 runs (141 to 156 atoms): 107 to 328 s each on 16 vCPUs (AMD EPYC, Intel Xeon).", "RPBE single point on a slab in our DFT code, with a search for lower electronic states, 4 runs (141 to 156 atoms): 92 to 136 s each on 16 vCPUs (AMD EPYC, Intel Xeon).", "rev-vdW-DF2 force constants of an adsorbate by finite differences in our DFT code, 3 runs (156 atoms): 788 to 1,183 s each on 16 vCPUs (AMD EPYC, Intel Xeon).", "rev-vdW-DF2 relaxation with a molecule's height held in our DFT code, with the learned potential PET-MAD choosing the steps (156 atoms): 585 s on 16 vCPUs (Intel Xeon)."]}